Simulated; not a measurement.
{"formula": "Ca2Ni3Sn", "space_group": "R-3m", "property": "electric field gradients and quadrupole couplings", "method": {"name": "r²SCAN", "program": "our DFT code", "known_error": "In our tests on 74 crystals, 83 quadrupole couplings of various elements lay typically 10% from the measured ones, and within 25% four times in five, though small ones can be far off."}, "notes": ["The gradients are for atoms at rest. Vzz is the tensor's principal value of largest size. A coupling is the size of eQVzz/h, for the isotope's tabulated quadrupole moment Q (Stone, IAEA, INDC(NDS)-0833, 2021).", "Spin–orbit coupling is left out, which can move the gradients at and beside Sn. In our tests it moved some heavy elements' by next to nothing, and Bi's in Bi₂Se₃ by over half.", "The gradient at Ni is less sure than the known error says. In our repeats of gradients over 0.3 × 10²¹ V/m² that passed our other checks, our DFT code's and VASP's sizes differed by over a quarter at 17 of 48 sites of Ni and 12 of 44 of Ir, against 4% of all others."], "caution": "Some of these results are doubtful; see the notes after them.", "values": {"sites": {"Ca": {"Vzz_1e21_V_per_m2": 0.48, "asymmetry": 0.0, "Vzz_axis": "along c (towards a neighbouring Ca)", "isotope": "43Ca", "quadrupole_coupling_size_MHz": 0.477, "highest_NQR_line_MHz": 0.102}, "Ni": {"Vzz_1e21_V_per_m2": 1.45, "asymmetry": 0.98, "isotope": "61Ni", "quadrupole_coupling_size_MHz": 5.67, "highest_NQR_line_MHz": 3.26}, "Sn": {"Vzz_1e21_V_per_m2": 0.62, "asymmetry": 0.0}}}, "structure": {"cell": {"a": 5.401, "c": 12.542}, "sites": [["Ca", "6c", 0, 0, 0.3766], ["Ni", "9d", 0.5, 0, 0.5], ["Sn", "3a", 0, 0, 0]], "relaxed_in": "r²SCAN", "starting_structure": "a calculated one from the Alexandria database"}, "ground_state": {"method": "r²SCAN", "program": "our DFT code", "energy_above_hull_meV_per_atom": 136, "magnetic_order": "none"}, "notes_on_the_results": {"notes": ["At Ni and Sn, a coarser mesh of k-points may change the gradient by up to a quarter, or by 0.04 × 10²¹ V/m² where it is small.", "Where the asymmetry is near 1, Vzz's sign and axis say little."]}, "run_times": {"this_property": ["Our DFT code, r²SCAN single point with electric field gradients (6 atoms, 16×16×16 k-mesh): 17 s on 16 vCPUs (AMD EPYC).", "Our DFT code, r²SCAN single point with electric field gradients (6 atoms, 12×12×12 k-mesh): 27 s on 4 vCPUs (AMD EPYC).", "Together these used 6.3 vCPU-minutes."]}}